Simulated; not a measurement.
{"formula": "Sc2ZrZn5", "space_group": "Amm2", "property": "electric field gradients and quadrupole couplings", "method": {"name": "r²SCAN", "program": "dft", "known_error": "In our tests on 74 crystals, 83 quadrupole couplings of various elements lay typically 10% from the measured ones, and within 25% four times in five, though small ones can be far off."}, "notes": ["The gradients are for atoms at rest. Vzz is the tensor's principal value of largest size. A coupling is the size of eQVzz/h, for the isotope's tabulated quadrupole moment Q (Stone, IAEA, INDC(NDS)-0833, 2021). A site's number counts its element's sites in the structure's order."], "caution": "Some of these results are doubtful; see the notes after them.", "structure": {"cell": {"a": 4.528, "b": 6.458, "c": 9.452}, "sites": [["Sc", "2a", 0, 0, 0], ["Sc", "2b", 0.5, 0, 0.232], ["Zr", "2a", 0, 0, 0.5689], ["Zn", "2b", 0.5, 0, 0.7695], ["Zn", "4d", 0, 0.2139, 0.2949], ["Zn", "4e", 0.5, 0.2678, -0.0131]], "relaxed_in": "r²SCAN", "starting_structure": "a calculated one from the Open Quantum Materials Database"}, "values": {"sites": {"Sc1": {"Vzz_1e21_V_per_m2": -3.19, "asymmetry": 0.06, "Vzz_axis": "along b", "isotope": "45Sc", "quadrupole_coupling_size_MHz": 17.0, "highest_NQR_line_MHz": 3.64}, "Sc2": {"Vzz_1e21_V_per_m2": 1.7, "asymmetry": 0.98, "isotope": "45Sc", "quadrupole_coupling_size_MHz": 9.03, "highest_NQR_line_MHz": 1.73}, "Zr": {"Vzz_1e21_V_per_m2": 4.79, "asymmetry": 0.7, "isotope": "91Zr", "quadrupole_coupling_size_MHz": 20.4, "highest_NQR_line_MHz": 5.67}, "Zn1": {"Vzz_1e21_V_per_m2": -1.89, "asymmetry": 0.12, "isotope": "67Zn", "quadrupole_coupling_size_MHz": 5.59, "highest_NQR_line_MHz": 1.67}, "Zn2": {"Vzz_1e21_V_per_m2": -4.78, "asymmetry": 0.47, "isotope": "67Zn", "quadrupole_coupling_size_MHz": 14.1, "highest_NQR_line_MHz": 4.07}, "Zn3": {"Vzz_1e21_V_per_m2": 3.14, "asymmetry": 0.83, "isotope": "67Zn", "quadrupole_coupling_size_MHz": 9.26, "highest_NQR_line_MHz": 2.52}}}, "ground_state": {"method": "r²SCAN", "program": "dft", "energy_above_hull_meV_per_atom": 82, "magnetic_order": "none"}, "notes_on_the_results": {"notes": ["At Zr, Zn1, Zn2 and Zn3, a coarser mesh of k-points may change the gradient by up to a quarter, or by 0.04 × 10²¹ V/m² where it is small.", "Where the asymmetry is near 1, Vzz's sign and axis say little.", "The remaining notes are on the crystal's structure and ground state.", "The crystal's relaxation moved far from the starting structure."]}, "run_times": {"this_property": ["r²SCAN single point with electric field gradients, 2 runs (8 atoms): 9 s (1,408 k-points) and 47 s (2,808 k-points) on 16 vCPUs."]}}